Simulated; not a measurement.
{"formula": "BaC2", "space_group": "I4/mmm", "property": "relaxed structure and ground state", "method": {"name": "PBE", "program": "dft", "in_general": "The crystal is relaxed with density functional theory in a plane-wave PAW code, using PBE, a GGA functional, with spin. DFT starts from a learned potential's guess (PET-MAD or PET-OMat) where that lies near the starting structure, and from the starting structure too where the guess goes far. A few collinear magnetic orders are tried wherever a moment survives, and the relaxation keeps the starting symmetry unless such an order lowers it. All this is at 0 K, for perfectly ordered crystals, without zero-point energy, spin–orbit coupling, a Hubbard U or long-range dispersion forces."}, "structure": {"cell": {"a": 4.392, "c": 7.237}, "sites": [["Ba", "2a", 0, 0, 0], ["C", "4e", 0, 0, 0.4127]], "relaxed_in": "PBE", "starting_structure": "a calculated one from the Materials Project", "before_relaxation": {"space_group": "I4/mmm", "cell": {"a": 4.407, "c": 7.269}, "sites": [["Ba", "2a", 0, 0, 0], ["C", "4e", 0, 0, 0.413]]}}, "values": {"volume_Å3_per_atom": 23.27, "density_g_per_cm3": 3.84, "formation_energy_eV_per_atom": 0.07, "band_gap_eV": 1.63, "least_direct_gap_eV": 2.33, "magnetic_order": "none"}, "notes_on_the_results": {"notes": ["Relaxed BaC₂: space group I4/mmm, 3 atoms in the primitive cell, 23.27 Å³ per atom, 3.84 g/cm³", "Neighbours: Ba has 10 C (2 at 2.99 and 8 at 3.17 Å). C has 1 C at 1.26 Å and 5 Ba (1 at 2.99 and 4 at 3.17 Å).", "Formation energy: 0.070 eV per atom, from bcc Ba (space group Im-3m) and graphite (space group P6_3/mmc).", "Magnetism: no moments survive from a start with parallel spins.", "Band gap (PBE): 1.63 eV, indirect, from a point near k = (0.35, 0, 0.57) to the zone-boundary point k = (0.5, 0.5, 0). The least direct gap is 2.33 eV, at a point near k = (0.5, 0.5, 0.08). Here k is in the reciprocal axes of the conventional cell."]}, "run_times": {"this_calculation": ["PBE single point, 2 runs (3 atoms): 7 s (128 k-points, spin-polarised) and 7 s (600 k-points) on 4 vCPUs (Intel Xeon).", "PBE relaxation (3 atoms, 128 k-points, 5 steps): 5 s on 4 vCPUs (Intel Xeon).", "PBE single point with band energies, 3 runs (3 atoms, 128 k-points): from 5 s (bands at 7 k-points) to 6 s (bands at 37 k-points) on 4 vCPUs (Intel Xeon), summing to 17 s.", "Together these used 2.4 vCPU-minutes."]}}